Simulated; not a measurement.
{"formula": "Ag3PO4", "space_group": "Pmn2_1", "property": "effective masses", "method": {"name": "r²SCAN without spin–orbit coupling or phonons, as the bare bands' conductivity masses, averaged over each edge's carriers at 300 K", "program": "The DFT code and BoltzTraP2 26.3.1"}, "notes": ["A carrier's mass is the harmonic mean over directions.", "The distance to the next band is the least at one k-point, among the states within 0.1 eV of the edge.", "Coordinates of k are in the reciprocal axes of the conventional cell.", "The remaining notes are on the crystal's structure and ground state.", "r²SCAN puts Cu's and Ag's filled d levels too high, so such a compound's gap is typically 0.8 to 1.5 eV too narrow, and can close."], "caution": "Some of these results are doubtful; see the notes after them.", "values": {"electron_mass_mₑ": 0.42, "electron_masses_by_direction_mₑ": {"along a": 0.37, "along b": 0.38, "along c": 0.55}, "electron_density_of_states_mass_mₑ": 0.42, "effective_density_of_conduction_states_at_300_K_per_cm3": 6.8e+18, "conduction_bottom_at": "Γ", "distance_to_the_next_conduction_band_eV": 2.68, "hole_mass_mₑ": 3.9, "hole_masses_by_direction_mₑ": {"along b": 1.7, "along a": 6.9, "along c": 18}, "hole_density_of_states_mass_mₑ": 7.1, "effective_density_of_valence_states_at_300_K_per_cm3": 4.7e+20, "valence_top_at": "near k = (0, 0, 0.22)", "distance_to_the_next_valence_band_eV": 0.0}, "structure": {"cell": {"a": 6.737, "b": 6.17, "c": 5.415}, "sites": [["Ag", "2a", 0, 0.1896, 0], ["Ag", "4b", 0.2128, 0.2924, 0.4663], ["P", "2a", 0, 0.7933, 0.4612], ["O", "2a", 0, 0.0129, 0.5976], ["O", "2a", 0, 0.8275, 0.179], ["O", "4b", 0.1872, 0.6629, 0.5385]], "relaxed_in": "r²SCAN", "starting_structure": "a calculated one from the Open Quantum Materials Database"}, "ground_state": {"method": "r²SCAN", "program": "dft", "energy_above_hull_meV_per_atom": 24, "magnetic_order": "none"}, "notes_on_the_results": {"notes": ["The valence band comes within 0.02 eV of its top at Γ too.", "The gap of these bands, 0.69 eV, is well under HSE06's with spin–orbit coupling, 1.85, so their edges may be other states than the real ones, or have other shapes.", "The remaining notes are on the crystal's structure and ground state.", "The crystal lies 24 meV per atom above another structure of this formula, one built by analogy with a form of Ag₃VO₄, in space group C2/c.", "Another structure of this formula, a measured one (COD 1007043) in space group P-43n, lies 12 meV per atom below the crystal."], "on_the_method": {"known_error": "We have no test on bands as narrow as its holes', whose masses depend strongly on the functional, and whose real carriers often hop as small polarons."}}, "run_times": {"this_property": ["r²SCAN single point with band energies, 6 runs (16 atoms, 120 k-points): from 14 s (bands at 51 k-points) to 33 s (bands at 320 k-points) on 16 vCPUs (AMD EPYC), summing to 2.3 min.", "r²SCAN single point with band energies (16 atoms, 120 k-points, bands at 1 k-point): 18 s on 4 vCPUs (AMD EPYC).", "BoltzTraP2, band interpolation and Boltzmann transport (16 atoms, 5 bands, 599 irreducible k-points): 20 s on 4 vCPUs (Intel Xeon).", "Together these used 39 vCPU-minutes."]}}